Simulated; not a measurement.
{"formula": "TiMnIr2", "space_group": "Fm-3m", "property": "Bader charges", "method": {"name": "r²SCAN, with Bader's analysis of the density", "program": "our DFT code", "known_error": "In our tests on over 100 crystals, our DFT code's and VASP's mean charges of an element differed by 0.01 e in the median, and by about 0.3 e at most, in perchlorates, where our DFT code's match a calculation with all the electrons."}, "notes": ["A Bader charge is not an oxidation state: in a salt it's usually smaller, and in an alloy it also counts how the atoms share the space.", "Our own script averages the atoms' charges, and gives any maximum of the density on a bond between two like atoms of a non-metal or metalloid to those atoms.", "Electrons between the atoms, as in an electride, count as an atom's unless the density has a maximum there.", "The values leave out spin–orbit coupling.", "The remaining notes are on the crystal's structure and ground state.", "r²SCAN can give a metal moments that are too large, or that the real one lacks, and can choose the wrong order."], "caution": "The crystal's structure or ground state is in some doubt; see the notes after the results.", "values": {"mean_charges_e": {"Ti": 1.62, "Mn": 0.9, "Ir": -1.26}, "mean_basin_volumes_Å3": {"Ti": 8.5, "Mn": 9.7, "Ir": 19.8}}, "structure": {"cell": {"a": 6.142}, "sites": [["Ti", "4a", 0, 0, 0], ["Mn", "4b", 0.5, 0.5, 0.5], ["Ir", "8c", 0.25, 0.25, 0.25]], "relaxed_in": "r²SCAN", "starting_structure": "a calculated one from the Alexandria database"}, "ground_state": {"method": "r²SCAN", "program": "our DFT code", "energy_above_hull_meV_per_atom": 0, "magnetic_order": "ferromagnetic"}, "notes_on_the_results": {"notes": ["The remaining notes are on the crystal's structure and ground state.", "Learned potentials relaxed some other structures of this formula and put them higher, and DFT didn't calculate them, so one may still be lower."]}, "run_times": {"this_property": ["Our DFT code, r²SCAN single point with Bader charges (4 atoms, 15×15×15 k-mesh, spin-polarised): 36 s on 4 vCPUs (Intel Xeon)."]}}